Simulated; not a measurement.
{"formula": "La2AsS", "space_group": "P4/mmm", "property": "Bader charges", "method": {"name": "r²SCAN+rVV10, with Bader's analysis of the density", "program": "our DFT code", "known_error": "In our tests on over 100 crystals, our DFT code's and VASP's mean charges of an element differed by 0.01 e in the median, and by about 0.3 e at most, in perchlorates, where our DFT code's match a calculation with all the electrons."}, "notes": ["A Bader charge is not an oxidation state: in a salt it's usually smaller, and in an alloy it also counts how the atoms share the space.", "Our own script averages the atoms' charges, and gives any maximum of the density on a bond between two like atoms of a non-metal or metalloid to those atoms.", "Electrons between the atoms, as in an electride, count as an atom's unless the density has a maximum there."], "structure": {"cell": {"a": 4.265, "c": 6.019}, "sites": [["La", "1a", 0, 0, 0], ["La", "1d", 0.5, 0.5, 0.5], ["As", "1b", 0, 0, 0.5], ["S", "1c", 0.5, 0.5, 0]], "relaxed_in": "r²SCAN+rVV10", "starting_structure": "a calculated one from the Alexandria database"}, "values": {"mean_charges_e": {"La": 1.63, "As": -1.76, "S": -1.5}, "mean_basin_volumes_Å3": {"La": 22.8, "As": 34.0, "S": 29.7}}, "ground_state": {"method": "r²SCAN+rVV10", "program": "our DFT code", "energy_above_hull_meV_per_atom": 4, "magnetic_order": "none"}, "run_times": {"this_property": ["Our DFT code, r²SCAN+rVV10 single point with Bader charges (4 atoms, 1,936 k-points): 13 s on 4 vCPUs (AMD EPYC)."]}}